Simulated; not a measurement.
{"formula": "Mo2Rh3Ir3", "space_group": "Pm", "property": "Mössbauer parameters", "of": {"nucleus": "193Ir"}, "method": {"name": "r²SCAN", "program": "dft", "known_error": "These runs use's own PAW data, which differ from the ground state's."}, "notes": ["Spin–orbit coupling is left out, which can move the gradients at and beside Ir. In our tests it moved some heavy elements' by next to nothing, and Bi's in Bi₂Se₃ by over half."], "values": {"sites": {"Ir1": {"isomer_shift_mm_per_s": 0.85, "quadrupole_splitting_mm_per_s": -0.81, "Vzz_1e21_V_per_m2": -5.18, "asymmetry": 0.23, "Vzz_axis": "along b"}, "Ir2": {"isomer_shift_mm_per_s": 0.8, "quadrupole_splitting_mm_per_s": -0.67, "Vzz_1e21_V_per_m2": -4.09, "asymmetry": 0.58, "Vzz_axis": "along b"}, "Ir3": {"isomer_shift_mm_per_s": 0.84, "quadrupole_splitting_mm_per_s": 0.56, "Vzz_1e21_V_per_m2": 3.51, "asymmetry": 0.51, "Vzz_axis": "at 73° to its shortest bond (to Mo)"}}, "mean_isomer_shift_mm_per_s": 0.83}, "structure": {"cell": {"a": 5.471, "b": 4.365, "c": 5.481, "beta": 119.86}, "sites": [["Mo", "1a", 0, 0, 0], ["Mo", "1b", 0.3342, 0.5, 0.6709], ["Rh", "1a", 0.002, 0, 0.5006], ["Rh", "1a", 0.5006, 0, 0.501], ["Rh", "1b", 0.8355, 0.5, 0.1712], ["Ir", "1a", 0.5028, 0, 0.0032], ["Ir", "1b", 0.3367, 0.5, 0.1723], ["Ir", "1b", 0.8339, 0.5, 0.6694]], "relaxed_in": "r²SCAN", "starting_structure": "a calculated one from the Open Quantum Materials Database"}, "ground_state": {"method": "r²SCAN", "program": "dft", "energy_above_hull_meV_per_atom": 1, "magnetic_order": "none"}, "notes_on_the_results": {"notes": ["The parameters are for atoms at rest. Velocities are for the γ ray of 73 keV. The splitting has the sign of eQVzz, for the ground level's tabulated quadrupole moment Q of +751 mb (Stone, IAEA, INDC(NDS)-0833, 2021). A site's number counts its element's sites in the structure's order.", "By Löwdin's projections in the DFT code, Ir1's d orbitals hold 7.85 electrons, and dxy + dx²−y² − (dxz + dyz)/2 − dz² is +0.05, with z along the axis of Vzz; Ir2's d orbitals hold 7.84 electrons, and dxy + dx²−y² − (dxz + dyz)/2 − dz² is +0.03, with z along the axis of Vzz; Ir3's d orbitals hold 7.85 electrons, and dxy + dx²−y² − (dxz + dyz)/2 − dz² is −0.03, with z along the axis of Vzz. These counts move charge from anions to cations, so they compare only between sites with like neighbours, and to about 0.03 electron. A positive imbalance makes Vzz more positive, but uneven p orbitals, which aren't counted, often outweigh it.", "The isomer shift is against Ir metal, from the density at the nucleus by a straight line that is fitted to the measured shifts of 7 sites. So few sites make the known error itself unsure, and five of them are complex ions, which we calculated in salts of our own choice."]}, "run_times": {"this_property": ["r²SCAN single point with electric field gradients (8 atoms, 3,510 k-points): 46 s on 16 vCPUs (Intel Xeon).", "r²SCAN single point with electric field gradients on a coarser k-mesh as a check (8 atoms, 1,728 k-points): 4.3 min on 4 vCPUs (Intel Xeon).", "r²SCAN single point (8 atoms, 900 k-points): 22 s on 16 vCPUs (AMD EPYC).", "Together these used 35 vCPU-minutes."]}}